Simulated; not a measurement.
{"material": "amorphous SiO₂/largely crystalline HfO₂ with an oxide layer of 50% Sn and 50% Ti, at 10.9×10¹⁴ cations/cm²", "family": "thinner and thicker dipole layers between amorphous silica and largely crystalline hafnia", "design": {"dopant": "Ti", "codopant": "Sn", "share": 50, "cations": 12}, "added_cations_1e14_per_cm2": {"Sn": 5.44, "Ti": 5.44}, "method": "Learned potentials made this structure. NEP89 quenched the two films, and PET-MAD relaxed them, and then, with every mass set to 25 u, melted the middle of the stack at 5000 K, held it at 3200 K for 4.5 ps, cooled it to 1400 K in 9 ps and then to 100 K, and relaxed it. r²SCAN at 500 eV (PAW, Γ point, dipole correction) then relaxed it for up to 12 steps, towards 0.12 eV/Å. Atoms tagged 0 stayed where the potentials put them, and those tagged 2 moved as one body. The undoped stacks' and crystalline oxides' values were calculated beforehand in the DFT code, with the same PAW files. A threshold shift is the vacuum step of a blank, which is the same stack with a layer of HfO₂, less this stack's. The blank's layer has as many cations as this one. What HSE06 adds to the blank is taken from a blank with eight. No cell was tested for whether bonds still join the silica to the hafnia.", "check_against_measurements": "At this dose the method failed its check. With La, Al and Y, mean shifts from the blank were 0.37 V off, where predicting no shift gives 0.29, though the three came out in the measured order. From the stack with no layer, which wasn't the check's zero, they were 0.20 V off. The measured values were interpolated or scaled from other doses, and the other elements and quantities are unchecked at this one. No measured shift was compared for Sn. Measured with Ti alone, in other stacks: about +0.25 V for 1 nm of its oxide (Maeng et al., Applied Physics Letters 96, 082905, 2010).", "limits": "There is no silicon channel, gate metal or fixed charge, and the layer was put at the interface by hand. The potentials have no explicit long-range electrostatics. PET-MAD's energies favour large dipoles more than r²SCAN's do, so it probably exaggerates differences between layers. The slab's free faces can set its gap. The melt's height is fixed by an assumed volume for each oxide, which the added thickness mostly repeats.", "note": "This is one small glass. Its step scatters from glass to glass by 0.6 to 1.2 V, depending on the layer, so only the mean of many is a prediction. A state's shares are as the DFT code divides it among the atoms, and another division would give other shares.", "zero_of_the_shifts": "The blank only adds HfO₂ to HfO₂, which should shift nothing, yet its vacuum step lies 0.41 ± 0.05 V from that of the stack with no layer, for an unknown cause. So the zero of these shifts is unsure by about that much, and those from the blank were mostly more negative than the measured ones. This layer's mean shift is negative from the blank and positive from the stack with no layer, so the calculation doesn't show which way it moves a threshold.", "threshold_shift_of_all_cells_V": {"mean": -0.137, "standard_error": 0.065, "cells": 120, "mean_from_the_stack_with_no_layer": 0.294}, "r2SCAN": {"vacuum_step_hafnia_less_silica_eV": -0.437, "slab_gap_eV": 1.828, "highest_filled_state_shares": {"O": 0.96, "Si": 0.0, "Hf": 0.04, "Ti": 0.0, "Sn": 0.0}, "lowest_empty_state_shares": {"O": 0.55, "Si": 0.04, "Hf": 0.01, "Ti": 0.03, "Sn": 0.38}, "threshold_shift_V": -1.28, "largest_force_left_eV_per_angstrom": 0.116, "dopants": {"Sn": {"effective_coordination_number": 4.77, "oxygen_bond_angstrom": 2.024, "share_of_its_oxygens_on_Si": 0.46, "share_of_its_oxygens_on_Hf": 0.25}, "Ti": {"effective_coordination_number": 4.63, "oxygen_bond_angstrom": 1.879, "share_of_its_oxygens_on_Si": 0.17, "share_of_its_oxygens_on_Hf": 0.5}}, "Si_O_Si_bridges": 39, "oxygens_on_one_Si": 18, "O_O_bonds": 0}, "structure_from_the_learned_potentials": {"cell_angstrom": [10.5, 10.5, 30.0], "elements": "O O Si O O O O O O Si Si Si Si O O Si O Si O O O Si Si O O Si O O Si O O O O Si O Si Si O O Si O O O O O O O O Si O O O Si O O O O Si Si Si Si O Si Si O O O O O Si O O Hf O O Hf O Hf Hf O O O Hf Hf O O Hf O Hf O Hf O O O Hf O Hf O O O O O Hf O O O O O O O O O O O O O O O O Hf O O Hf Hf O O O Hf O O Hf Hf O O O Hf O O Hf Hf O Hf Hf Hf O O Ti O O O O Ti O O Ti Ti Sn O O Ti Sn O O O O Ti O Sn O O O O O O Sn O O O Sn Sn", "tags": "110010010100100011101110111010101001111001101001011001010110000100111010212121212121211122222212111112212222111211112111111211222211222212212122111111111111111111111111111111111111", "positions_angstrom": [[6.111, 6.348, 14.069], [4.234, 8.412, 9.728], [0.344, 5.976, 6.018], [9.718, 9.804, 5.207], [4.997, 2.565, 10.175], [4.152, 6.838, 7.705], [7.251, 0.693, 5.091], [7.57, 5.424, 11.706], [0.529, 8.757, 7.326], [0.072, 5.619, 11.815], [0.458, 9.596, 8.698], [3.5, 6.407, 6.278], [5.059, 1.982, 13.092], [6.832, 5.11, 6.568], [0.654, 3.058, 7.75], [5.507, 4.121, 6.437], [8.858, 8.973, 12.135], [9.068, 8.194, 10.777], [8.058, 5.611, 8.958], [6.113, 8.684, 7.711], [1.73, 2.343, 10.136], [5.84, 3.732, 9.451], [7.184, 6.046, 10.252], [4.323, 5.068, 5.822], [3.362, 2.227, 13.008], [3.129, 9.451, 10.344], [5.58, 0.932, 11.978], [5.189, 3.599, 7.945], [0.541, 2.086, 9.044], [5.562, 2.706, 5.565], [6.655, 7.493, 16.838], [8.28, 10.356, 7.294], [6.532, 0.156, 9.564], [6.818, 10.139, 7.978], [4.544, 0.043, 5.175], [1.756, 9.504, 13.198], [5.325, 0.961, 10.362], [10.206, 5.668, 13.418], [9.656, 9.124, 9.569], [5.759, 1.071, 5.728], [3.595, 9.379, 7.325], [5.596, 3.483, 12.966], [7.378, 3.293, 9.914], [9.48, 6.137, 6.948], [2.702, 3.243, 16.128], [8.721, 3.647, 7.299], [3.735, 7.748, 5.316], [1.744, 9.225, 9.584], [0.486, 8.895, 5.691], [9.624, 2.121, 9.807], [9.153, 8.455, 15.187], [1.92, 6.02, 6.496], [4.563, 8.34, 8.129], [7.06, 9.95, 14.009], [1.916, 9.595, 5.247], [5.733, 5.31, 9.928], [0.292, 7.362, 5.122], [6.047, 10.448, 15.143], [3.862, 0.904, 18.015], [8.717, 0.44, 5.823], [3.476, 9.358, 5.697], [0.119, 4.393, 5.54], [10.071, 3.192, 6.534], [8.768, 3.106, 10.759], [9.642, 1.796, 5.822], [0.574, 0.648, 8.322], [3.856, 0.364, 10.06], [2.743, 9.404, 11.91], [6.928, 0.146, 16.54], [8.234, 5.179, 7.436], [10.143, 6.95, 11.009], [5.866, 0.78, 7.324], [6.605, 5.874, 23.382], [0.672, 5.887, 16.219], [4.857, 6.988, 23.091], [6.805, 6.672, 19.637], [6.604, 4.502, 24.854], [4.765, 4.27, 20.833], [1.358, 3.211, 24.482], [7.02, 8.309, 20.882], [3.107, 4.502, 24.853], [6.513, 0.324, 21.266], [8.357, 8.461, 24.478], [4.358, 3.83, 17.716], [1.359, 9.716, 22.895], [3.208, 5.722, 21.144], [9.144, 3.384, 19.404], [1.299, 7.218, 19.607], [3.105, 5.874, 23.38], [3.106, 9.752, 24.854], [10.106, 0.628, 23.378], [10.106, 4.504, 24.855], [3.107, 2.061, 24.909], [6.607, 7.311, 24.907], [1.295, 9.122, 20.833], [1.358, 4.466, 22.898], [1.067, 4.231, 17.136], [10.253, 5.82, 21.278], [3.337, 7.984, 17.599], [4.982, 1.858, 17.267], [5.531, 3.0, 19.44], [8.355, 4.466, 22.899], [8.357, 3.21, 24.482], [1.675, 5.15, 11.7], [10.107, 2.063, 24.906], [3.106, 7.31, 24.905], [4.857, 1.739, 23.092], [10.107, 7.314, 24.906], [8.175, 1.759, 20.037], [5.202, 7.89, 19.336], [8.262, 5.197, 19.5], [8.355, 9.716, 22.894], [9.878, 4.307, 11.08], [10.349, 0.367, 21.205], [2.85, 1.985, 18.655], [2.823, 0.417, 21.276], [8.356, 6.99, 23.09], [2.865, 3.237, 20.87], [6.293, 5.62, 21.266], [6.681, 1.338, 18.654], [9.845, 8.416, 20.658], [0.222, 3.073, 20.702], [1.644, 1.634, 20.284], [6.606, 0.625, 23.381], [4.976, 5.437, 19.092], [0.204, 4.971, 18.897], [10.106, 9.754, 24.848], [1.358, 8.461, 24.478], [4.856, 9.712, 22.897], [1.358, 1.742, 23.091], [8.408, 10.017, 20.765], [1.41, 4.742, 20.69], [4.857, 4.464, 22.896], [6.607, 2.061, 24.908], [6.607, 9.752, 24.853], [4.857, 8.458, 24.48], [3.237, 8.425, 20.75], [8.356, 1.742, 23.09], [3.106, 0.625, 23.382], [3.406, 6.948, 19.251], [1.356, 6.991, 23.089], [5.147, 9.354, 20.741], [10.106, 5.876, 23.382], [4.857, 3.21, 24.48], [4.831, 0.136, 19.082], [0.84, 1.049, 16.063], [9.502, 1.75, 16.67], [1.315, 10.242, 19.119], [7.57, 9.989, 18.893], [8.058, 2.499, 17.619], [7.572, 7.619, 10.348], [5.441, 6.647, 15.715], [2.676, 10.253, 14.362], [1.22, 8.659, 16.226], [9.949, 6.727, 19.65], [1.011, 10.115, 17.247], [9.008, 10.01, 13.772], [4.978, 9.296, 15.499], [7.931, 4.268, 14.413], [6.755, 4.885, 13.266], [9.457, 3.139, 13.933], [5.242, 1.298, 14.562], [10.148, 3.375, 15.823], [0.931, 2.719, 13.503], [3.01, 0.042, 16.947], [3.269, 8.666, 15.949], [8.554, 2.483, 12.239], [8.025, 8.937, 17.153], [5.248, 4.965, 16.418], [8.665, 7.511, 18.519], [0.411, 10.405, 13.145], [0.084, 2.518, 18.121], [1.422, 7.967, 13.582], [8.997, 1.321, 14.789], [0.19, 7.159, 14.871], [2.676, 4.858, 18.371], [9.614, 10.327, 17.265], [3.7, 7.068, 15.25], [1.939, 3.209, 11.852], [2.299, 1.701, 14.877]]}, "structure_after_r2SCAN": {"cell_angstrom": [10.5, 10.5, 30.0], "elements": "O O Si O O O O O O Si Si Si Si O O Si O Si O O O Si Si O O Si O O Si O O O O Si O Si Si O O Si O O O O O O O O Si O O O Si O O O O Si Si Si Si O Si Si O O O O O Si O O Hf O O Hf O Hf Hf O O O Hf Hf O O Hf O Hf O Hf O O O Hf O Hf O O O O O Hf O O O O O O O O O O O O O O O O Hf O O Hf Hf O O O Hf O O Hf Hf O O O Hf O O Hf Hf O Hf Hf Hf O O Ti O O O O Ti O O Ti Ti Sn O O Ti Sn O O O O Ti O Sn O O O O O O Sn O O O Sn Sn", "tags": "110010010100100011101110111010101001111001101001011001010110000100111010212121212121211122222212111112212222111211112111111211222211222212212122111111111111111111111111111111111111", "positions_angstrom": [[6.069, 6.297, 13.921], [4.242, 8.39, 9.723], [0.344, 5.976, 6.018], [9.718, 9.804, 5.207], [4.971, 2.546, 10.156], [4.152, 6.838, 7.705], [7.251, 0.693, 5.091], [7.571, 5.398, 11.66], [0.529, 8.757, 7.326], [0.039, 5.581, 11.706], [0.458, 9.596, 8.698], [3.5, 6.407, 6.278], [5.016, 1.917, 13.046], [6.832, 5.11, 6.568], [0.654, 3.058, 7.75], [5.507, 4.121, 6.437], [8.819, 8.834, 12.087], [9.043, 8.141, 10.694], [8.035, 5.582, 8.95], [6.113, 8.684, 7.711], [1.708, 2.331, 10.128], [5.822, 3.712, 9.446], [7.151, 6.027, 10.23], [4.323, 5.068, 5.822], [3.329, 2.172, 12.943], [3.125, 9.428, 10.308], [5.54, 0.877, 11.928], [5.189, 3.599, 7.945], [0.529, 2.081, 9.037], [5.562, 2.706, 5.565], [6.555, 7.34, 16.682], [8.28, 10.356, 7.294], [6.528, 0.149, 9.552], [6.818, 10.139, 7.978], [4.544, 0.043, 5.175], [1.669, 9.438, 13.077], [5.298, 0.941, 10.324], [10.149, 5.625, 13.294], [9.638, 9.133, 9.541], [5.759, 1.071, 5.728], [3.595, 9.379, 7.325], [5.575, 3.41, 12.929], [7.356, 3.265, 9.85], [9.48, 6.137, 6.948], [2.636, 3.113, 15.991], [8.721, 3.647, 7.299], [3.735, 7.748, 5.316], [1.742, 9.186, 9.554], [0.486, 8.895, 5.691], [9.591, 2.079, 9.756], [9.06, 8.341, 15.064], [1.92, 6.02, 6.496], [4.563, 8.34, 8.129], [6.988, 9.886, 13.833], [1.916, 9.595, 5.247], [5.7, 5.284, 9.93], [0.292, 7.362, 5.122], [5.976, 10.312, 14.999], [3.784, 0.735, 17.847], [8.717, 0.44, 5.823], [3.476, 9.358, 5.697], [0.119, 4.393, 5.54], [10.071, 3.192, 6.534], [8.745, 3.085, 10.688], [9.642, 1.796, 5.822], [0.574, 0.648, 8.322], [3.835, 0.343, 9.993], [2.738, 9.354, 11.858], [6.866, -0.04, 16.386], [8.234, 5.179, 7.436], [10.122, 6.898, 10.869], [5.866, 0.78, 7.324], [6.52, 5.667, 23.194], [0.595, 5.754, 16.06], [4.772, 6.781, 22.904], [6.726, 6.489, 19.467], [6.519, 4.294, 24.667], [4.681, 4.082, 20.659], [1.273, 3.004, 24.295], [6.933, 8.122, 20.71], [3.022, 4.294, 24.665], [6.418, 0.144, 21.049], [8.272, 8.254, 24.29], [4.293, 3.676, 17.529], [1.274, 9.509, 22.708], [3.123, 5.532, 20.944], [9.05, 3.208, 19.253], [1.22, 7.051, 19.391], [3.02, 5.667, 23.192], [3.021, 9.544, 24.666], [10.022, 0.421, 23.19], [10.021, 4.297, 24.667], [3.022, 1.854, 24.721], [6.522, 7.103, 24.719], [1.223, 8.926, 20.659], [1.273, 4.258, 22.711], [0.984, 4.106, 16.999], [10.171, 5.644, 21.092], [3.302, 7.751, 17.37], [4.909, 1.691, 17.117], [5.459, 2.811, 19.288], [8.27, 4.259, 22.712], [8.272, 3.003, 24.294], [1.647, 5.126, 11.615], [10.022, 1.855, 24.719], [3.021, 7.103, 24.717], [4.772, 1.532, 22.904], [10.022, 7.106, 24.718], [8.125, 1.556, 19.882], [5.114, 7.693, 19.161], [8.18, 5.014, 19.313], [8.27, 9.508, 22.706], [9.851, 4.281, 10.962], [10.286, 0.163, 21.015], [2.758, 1.805, 18.481], [2.736, 0.206, 21.084], [8.271, 6.783, 22.903], [2.775, 3.046, 20.682], [6.206, 5.423, 21.076], [6.584, 1.148, 18.558], [9.761, 8.231, 20.459], [0.135, 2.884, 20.526], [1.561, 1.441, 20.122], [6.521, 0.418, 23.194], [4.91, 5.238, 18.898], [0.121, 4.785, 18.739], [10.021, 9.547, 24.66], [1.273, 8.254, 24.291], [4.771, 9.505, 22.71], [1.273, 1.535, 22.904], [8.336, 9.822, 20.599], [1.32, 4.543, 20.547], [4.772, 4.256, 22.709], [6.522, 1.853, 24.72], [6.522, 9.544, 24.666], [4.772, 8.251, 24.293], [3.15, 8.226, 20.559], [8.271, 1.534, 22.903], [3.021, 0.418, 23.195], [3.331, 6.754, 19.062], [1.271, 6.783, 22.902], [5.054, 9.15, 20.565], [10.02, 5.669, 23.195], [4.772, 3.002, 24.292], [4.742, -0.061, 18.899], [0.75, 0.9, 15.911], [9.417, 1.593, 16.568], [1.248, 10.056, 18.943], [7.485, 9.788, 18.733], [7.962, 2.32, 17.485], [7.533, 7.602, 10.262], [5.336, 6.513, 15.554], [2.59, 10.169, 14.239], [1.147, 8.504, 16.068], [9.884, 6.56, 19.468], [0.935, 9.962, 17.096], [8.942, 9.923, 13.679], [4.898, 9.162, 15.314], [7.934, 4.255, 14.358], [6.739, 4.818, 13.204], [9.402, 3.049, 13.856], [5.176, 1.188, 14.485], [10.075, 3.236, 15.727], [0.883, 2.652, 13.411], [2.926, -0.127, 16.784], [3.198, 8.509, 15.76], [8.499, 2.477, 12.165], [7.939, 8.765, 17.01], [5.139, 4.813, 16.191], [8.601, 7.314, 18.304], [0.332, 10.348, 13.0], [0.003, 2.347, 17.97], [1.314, 7.902, 13.431], [8.915, 1.229, 14.661], [0.127, 7.067, 14.75], [2.619, 4.711, 18.167], [9.537, 10.176, 17.11], [3.621, 6.946, 14.983], [1.952, 3.208, 11.829], [2.22, 1.58, 14.776]]}, "run_times": ["melt and quench of 2 cells with the learned potential PET-MAD, 64 runs (180 atoms): 2,502 to 6,397 s each on 4 vCPUs (AMD EPYC, Intel Xeon).", "r²SCAN relaxation, 127 runs (180 atoms): 124 to 801 s each on 16 vCPUs (AMD EPYC, Intel Xeon).", "HSE06 single point, 4 runs (180 atoms): 538 to 1,555 s each on 16 vCPUs (AMD EPYC, Intel Xeon)."]}